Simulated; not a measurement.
{"formula": "BaTa2O3(PO4)2", "space_group": "R-3m", "property": "Seebeck coefficient against doping and temperature", "of": {"carriers": "electrons"}, "method": {"name": "Boltzmann equation at a constant relaxation time, on HSE06's bands with spin–orbit coupling, as our own script fitted them to its levels and r²SCAN's", "program": "The DFT code and BoltzTraP2 26.3.1", "known_error": "In our only tests with gaps over 1 eV in r²SCAN, on three oxides and TiCoSb, whose gaps reach 2.2 eV, it fell short of all 14 measured coefficients, typically by a third. Our checks add no k-points between the lines that a note describes, so a value can occasionally be off by several times what they show, above all where many bands cross near an edge, as in a supercell."}, "notes": ["Each mass is that of one parabolic band with as many electrons and the same conductivity or Seebeck coefficient.", "While one sign of carrier conducts, the coefficient depends on how the relaxation time changes with energy, and not on its length. The second set of values has scattering in proportion to the density of states, which in doped crystals missed measurements by more, nearly always falling short, and sometimes had the wrong sign.", "Doping only moves the Fermi level in the static crystal's bands, which is crude at 10²¹ per cm³. Phonon drag and polarons are left out, and whether the crystal can be so doped or so heated isn't calculated.", "The remaining notes are on the crystal's structure and ground state.", "In a wide-gap oxide of Ti, V, Nb, Ta, Mo or W, the gap in r²SCAN is typically 0 to 15% below the measured edge of absorption, by our tests."], "caution": "Some of these results are doubtful; see the notes after them.", "structure": {"cell": {"a": 5.29, "c": 29.153}, "sites": [["Ba", "3a", 0, 0, 0], ["Ta", "6c", 0, 0, 0.1292], ["P", "6c", 0, 0, 0.3997], ["O", "6c", 0, 0, 0.3481], ["O", "9d", 0.5, 0, 0.5], ["O", "18h", 0.1588, 0.8412, 0.5819]], "relaxed_in": "r²SCAN", "starting_structure": "a calculated one, made by putting other elements into a structure from the Materials Project or the Crystallography Open Database and relaxing it with the learned potential PET-OMat"}, "values": {"net_doping_per_cm3": [1e+18, 1e+19, 1e+20, 1e+21], "seebeck_coefficient_microvolt_per_K": {"300 K": [-510, -314, -129, -81], "600 K": [-613, -416, -230, -139], "900 K": [-706, -508, -319, -175]}, "seebeck_coefficient_with_scattering_by_density_of_states_microvolt_per_K": {"300 K": [-463, -269, -97, 7], "600 K": [-546, -349, -157, -38], "900 K": [-610, -412, -220, -91]}, "seebeck_coefficient_by_axis_microvolt_per_K": {"a": {"300 K": [-512, -315, -130, -81], "600 K": [-614, -417, -231, -139], "900 K": [-707, -510, -320, -175]}, "c": {"300 K": [-446, -248, -61, null], "600 K": [-524, -327, -136, null], "900 K": [null, null, null, null]}}, "conductivity_over_relaxation_time_1e18_per_ohm_m_s": {"300 K": [0.03, 0.3, 2.7, 16], "600 K": [0.024, 0.24, 2.2, 17], "900 K": [0.021, 0.21, 2.0, 18]}, "conductivity_over_relaxation_time_by_axis_1e18_per_ohm_m_s": {"a": {"300 K": [0.044, 0.44, 4.0, 24], "600 K": [0.036, 0.35, 3.3, 26], "900 K": [0.031, 0.31, 3.0, 26]}, "c": {"300 K": [0.0025, 0.023, 0.13, null], "600 K": [0.0011, 0.011, 0.079, null], "900 K": [null, null, null, null]}}, "fermi_level_above_the_conduction_band_bottom_eV": {"300 K": [-0.09, -0.03, 0.05, 0.23], "600 K": [-0.24, -0.12, 0.01, 0.21], "900 K": [-0.42, -0.25, -0.06, 0.17]}, "conductivity_mass_in_electron_masses": {"300 K": [0.93, 0.94, 1.0, 1.8], "600 K": [1.2, 1.2, 1.3, 1.6], "900 K": [1.4, 1.4, 1.4, 1.6]}, "seebeck_mass_in_electron_masses": {"300 K": [1.1, 1.1, 1.1, 2.8], "600 K": [1.3, 1.3, 1.3, 2.7], "900 K": [1.7, 1.7, 1.8, 2.6]}, "highest_power_factor_over_relaxation_time_1e10_W_per_m_K2_s": {"300 K": 10, "600 K": 33, "900 K": 54}, "doping_at_that_power_factor_per_cm3": {"300 K": 1e+21, "600 K": 1e+21, "900 K": 1e+21}, "seebeck_coefficient_at_that_power_factor_microvolt_per_K": {"300 K": -81, "600 K": -139, "900 K": -175}, "with_a_coefficient_of_at_least_100_microvolt_per_K": {"highest_power_factor_over_relaxation_time_1e10_W_per_m_K2_s": {"300 K": 4.8}, "doping_at_that_power_factor_per_cm3": {"300 K": 6e+19}, "seebeck_coefficient_at_that_power_factor_microvolt_per_K": {"300 K": -167}}, "gap_of_these_bands_eV": 4.27}, "ground_state": {"method": "r²SCAN", "program": "dft", "energy_above_hull_meV_per_atom": 0, "magnetic_order": "none"}, "notes_on_the_results": {"notes": ["The bands are r²SCAN's, corrected by a fit to HSE06's own levels at 35 k-points. Near the edges the fit misses a point that is left out of it by about 4 meV, on average.", "The bands have a gap of 4.27 eV, against a gap of 3.20 eV in r²SCAN with spin–orbit coupling.", "Within 0.3 eV of their bottom, the conduction bands have minima at Γ (one valley) and at Γ (one valley, 0.20 eV higher).", "The sums count the calculated bands' states within 1.2 eV of the band edges, with BoltzTraP2's limit on the Fermi function's argument (fd._FD_XMAX) set to 60. For the second set, our script finds the mean squared velocity at each energy in bins of 0.005 meV, on up to eight randomly shifted k-meshes.", "BoltzTraP2 interpolated the bands from 262 k-points that symmetry leaves distinct, and misses further points near the edges by about 1 meV. The crystal's lattice planes lie up to 9.7 Å apart, so each k-point near a band edge was put on a line of 16 across the zone, at right angles to those planes. As a check, the sums were repeated with lines of half as many, and with a Fourier series that is smoother from one line to the next, each time with other random shifts. That changes the given tables of Seebeck coefficients and conductivities by 1% or less, with a coefficient's size taken as at least 86 μV/K and at most 500. The values along an axis are null wherever it conducts under 2% as well as the best, since the fit's errors of a few meV can exceed the bands' own dispersion along it.", "The values without an axis are for grains of all orientations side by side. It can conduct under 5% as well along c as it does at best, so the coefficient there is of little use.", "The highest power factor is sought among the dopings of 10¹⁷ to 10²¹ per cm³ that give the coefficient the carriers' own sign, and leave the Fermi level within 0.5 eV of the gap. At 300, 600 and 900 K it is still rising at one of those limits. At 300 K its coefficient is under 100 μV/K in size, so the carriers' own conduction of heat would leave a poor thermoelectric."]}, "run_times": {"this_property": ["r²SCAN+SOC single point with band energies, 4 runs (16 atoms, 49 k-points): from 12 s (bands at 5 k-points) to 33 s (bands at 109 k-points) on 16 vCPUs (Intel Xeon), summing to 75 s.", "Gaussian-process model of a hybrid's correction to the bands, 3 runs: 1 s each on 4 vCPUs, summing to 3 s.", "HSE06+SOC single point with band energies, 2 runs (16 atoms, 25 k-points, light settings): 2.7 min (bands at 12 k-points) and 3.8 min (bands at 18 k-points) on 16 vCPUs (Intel Xeon).", "r²SCAN+SOC single point with band energies, 2 runs (16 atoms, 49 k-points, bands at 79 k-points): 19 to 20 s each on 16 vCPUs (Intel Xeon).", "BoltzTraP2, band interpolation and Boltzmann transport, 3 runs (16 atoms, 12 bands): from 18 s (134 irreducible k-points) to 24 s (262 irreducible k-points) on 4 vCPUs (AMD EPYC), summing to 64 s.", "BoltzTraP2, band interpolation and search for valleys (16 atoms, 12 bands, 110 irreducible k-points): 3 s on 4 vCPUs (AMD EPYC).", "Together these used 2.3 vCPU-hours."]}}